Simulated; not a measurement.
{"formula": "C4H6O4Zn", "space_group": "P2_1/c", "property": "band gap under pressure", "method": {"name": "r²SCAN+rVV10, from cells of slightly less and more volume with the shape and atoms relaxed, at 0 K", "program": "dft", "known_error": "In our tests of r²SCAN on nine mostly stiff crystals without moments, the gap's dE/d ln V was on average 1.0 eV from the measured one and its dE/dP 7 meV per GPa, though a soft crystal's error per GPa can be many times that."}, "notes": ["Its molecules, chains or layers are only weakly bound to one another, so the modulus, and any slope per GPa, is rough.", "The remaining notes are on the crystal's structure and ground state.", "The gap in r²SCAN+rVV10 is typically 20 to 30% too narrow, by our tests."], "values": {"gap_slope_with_pressure_meV_per_GPa": -144, "gap_slope_with_log_volume_eV": 1.42, "least_direct_gap_slope_with_log_volume_eV": 1.24, "hydrostatic_bulk_modulus_GPa": 9.9}, "structure": {"cell": {"a": 14.358, "b": 4.753, "c": 8.945, "beta": 102.69}, "sites": [["Zn", "4e", 0.2499, 0.1752, 0.319], ["H", "4e", 0.0141, 0.6638, 0.8467], ["H", "4e", 0.0608, 0.6618, 0.5207], ["H", "4e", 0.1068, 0.5016, 0.9837], ["H", "4e", 0.3797, 0.8066, 0.6548], ["H", "4e", 0.4271, -0.0541, 0.2943], ["H", "4e", 0.4842, 0.6191, 0.6378], ["C", "4e", 0.0794, 0.7015, 0.9338], ["C", "4e", 0.1501, 0.6509, 0.3606], ["C", "4e", 0.3525, 0.106, 0.0758], ["C", "4e", 0.4164, 0.6034, 0.6727], ["O", "4e", 0.1358, 0.1079, 0.829], ["O", "4e", 0.2218, 0.7232, 0.8317], ["O", "4e", 0.2799, 0.2055, 0.1167], ["O", "4e", 0.3688, 0.1743, 0.9472]], "relaxed_in": "r²SCAN+rVV10", "starting_structure": "a measured one from the Crystallography Open Database"}, "ground_state": {"method": "r²SCAN+rVV10", "program": "dft", "energy_above_hull_meV_per_atom": 104, "band_gap_eV": 5.47, "magnetic_order": "none"}, "notes_on_the_results": {"notes": ["With 2% less and more volume (steps of 0.02 in ln V), and the shape and atoms relaxed, the pressure changes by +0.21 and −0.18 GPa, which is a bulk modulus of 9.9 GPa. Each 1% of volume changes a by 0.35%, b by 0.14% and c by 0.40%, and the angles too.", "The r²SCAN+rVV10 gap changes by −28 meV when squeezed and by +29 meV when stretched, so dE/d ln V is 1.42 eV and dE/dP is −143.9 meV per GPa.", "The least direct gap changes by −25 meV when squeezed and by +25 meV when stretched, so its dE/d ln V is 1.24 eV and its dE/dP is −125.9 meV per GPa.", "The remaining notes are on the crystal's structure and ground state.", "Its volume ends 10% smaller than in the measured structure from which it began. The calculation leaves out thermal and zero-point expansion."]}, "run_times": {"this_property": ["r²SCAN+rVV10 relaxation in a fixed cell, 7 runs (60 atoms, 80 k-points): from 15 s (1 step) to 76 s (9 steps) on 16 vCPUs (AMD EPYC), summing to 6.2 min.", "r²SCAN+rVV10 single point with band energies, 3 runs (60 atoms, 18 k-points, bands at 35 k-points): 13 to 16 s each on 16 vCPUs (AMD EPYC), summing to 44 s.", "Together these used 1.9 vCPU-hours."]}}